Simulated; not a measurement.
{"formula": "C12H11BrO2", "space_group": "P2_1", "property": "orbital make-up of the electronic states", "method": {"name": "r²SCAN+rVV10, with Löwdin's projections of the states", "program": "our DFT code", "known_error": "In our tests on 61 crystals, our DFT code and VASP agreed within 0.05 eV on a centre and 1 point on a share nine times in ten, but another choice of orbitals often changes a share by 10 to 60% of itself, and typically moves a centre by 0.1 eV, or by 0.3 for an early metal's d and 0.7 for a metal's p."}, "notes": ["Our DFT code projects the states on free atoms' orbitals, made orthogonal by Löwdin's method, and our own script averages over energy, so counts and shares are approximate.", "A shell's centre is the mean energy of the middle 80% of its filled states, over all its element's atoms, and its marks are the means around their 10% and 90% points. Its count includes its share of the bonds, so a formally empty shell has one too.", "What a shell has below the lowest energy that is counted, as in the 2s bands of N, O and F, is left out, so its count can be short.", "Energies are from the valence-band top, and states are counted down to −12 eV. A shell may have gaps between its marks, so its centre is a mean and needn't be a level. Weight in a distant band can pull a mark far out, and the centre too.", "The shares of the highest filled and the lowest empty state are means over any states that are degenerate with them. Those within 0.3 eV can differ, since a flatter band nearby can outweigh that state.", "The rest of the states lies in shells that aren't named, such as most elements' outer s, or in no orbital, as between the atoms.", "These states are calculated without spin–orbit coupling, which would split Br 4p.", "The remaining notes are on the crystal's structure and ground state.", "In a crystal of molecules, the gap in r²SCAN+rVV10 was typically 35 to 45% narrower than by G₀W₀ in our tests."], "values": {"filled_shells": {"C 2p": {"electrons_per_atom": 2.8, "centre_eV": -4.85, "lower_mark_eV": -9.1, "upper_mark_eV": -1.1}, "H 1s": {"electrons_per_atom": 0.7, "centre_eV": -5.35, "lower_mark_eV": -9.4, "upper_mark_eV": -2.9}, "O 2p": {"electrons_per_atom": 4.5, "centre_eV": -3.79, "lower_mark_eV": -8.3, "upper_mark_eV": -0.2}, "Br 4p": {"electrons_per_atom": 5.0, "centre_eV": -2.34, "lower_mark_eV": -5.5, "upper_mark_eV": -0.8}}, "shares_within_0.3_eV_of_the_valence_band_top_percent": {"O 2p": 54, "C 2p": 37, "Br 4p": 4, "H 1s": 1, "the rest": 3}, "shares_within_0.3_eV_of_the_conduction_band_bottom_percent": {"C 2p": 68, "O 2p": 21, "H 1s": 6, "the rest": 5}, "shares_of_the_highest_filled_state_percent": {"O 2p": 58, "C 2p": 34, "Br 4p": 4, "H 1s": 1, "the rest": 3}, "shares_of_the_lowest_empty_state_percent": {"C 2p": 73, "O 2p": 16, "H 1s": 6, "the rest": 5}}, "structure": {"cell": {"a": 5.401, "b": 8.893, "c": 10.921, "beta": 91.05}, "sites": [["C", "2a", 0.0083, 0.0079, 0.105], ["C", "2a", 0.0357, 0.9242, 0.7251], ["C", "2a", 0.0428, 0.4485, 0.7802], ["C", "2a", 0.0901, 0.5658, 0.3112], ["C", "2a", 0.1199, 0.8274, 0.2723], ["C", "2a", 0.1448, 0.616, 0.9486], ["C", "2a", 0.2031, 0.8469, 0.4045], ["C", "2a", 0.2493, 0.5, 0.718], ["C", "2a", 0.2912, 0.5743, 0.3881], ["C", "2a", 0.3504, 0.6637, 0.8852], ["C", "2a", 0.3703, 0.7157, 0.4391], ["C", "2a", 0.4046, 0.6079, 0.77], ["H", "2a", -0.0441, 0.4139, 0.1753], ["H", "2a", 0.0593, 0.3268, 0.3138], ["H", "2a", 0.0414, 0.8439, 0.4639], ["H", "2a", 0.1022, 0.6617, 0.0377], ["H", "2a", 0.1704, 0.97, 0.0565], ["H", "2a", 0.227, 0.9263, 0.6937], ["H", "2a", 0.2903, 0.4553, 0.6282], ["H", "2a", 0.2962, 0.9545, 0.419], ["H", "2a", 0.2838, 0.8143, 0.215], ["H", "2a", 0.3766, 0.4705, 0.4194], ["H", "2a", 0.5619, 0.6495, 0.7203], ["O", "2a", 0.018, 0.1863, 0.7402], ["O", "2a", 0.4505, 0.2303, 0.4902], ["Br", "2a", 0.4397, 0.3122, 0.0434]], "relaxed_in": "r²SCAN+rVV10", "starting_structure": "a measured one from the Crystallography Open Database"}, "ground_state": {"method": "r²SCAN+rVV10", "program": "our DFT code", "energy_above_hull_meV_per_atom": 212, "magnetic_order": "none"}, "notes_on_the_results": {"notes": ["The remaining notes are on the crystal's structure and ground state.", "Its volume ends 8% smaller than in the measured structure from which it began. The calculation leaves out thermal and zero-point expansion."]}, "run_times": {"this_property": ["Our DFT code, r²SCAN+rVV10 single point with density of states (52 atoms, 45 k-points, 385-point k-mesh for the density of states): 3.6 min on 16 vCPUs (Intel Xeon)."]}}